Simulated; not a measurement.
{"formula": "CdZn3Se4", "space_group": "P-43m", "property": "vacancy", "of": {"defect": "Cd vacancy", "charge": 0}, "method": {"name": "r²SCAN supercell, relaxed in a fixed cell", "program": "dft", "known_error": "In 25 pure metals the vacancy's energy was 0.3 eV from the measured one on average and up to 1.1 eV off, and five vacancies other than O's in compounds with a gap were 0.2 to 1.1 eV too low; no alloy or metallic compound was checked, and of magnetic compounds only two oxides, whose O vacancies were 0.3 and 0.9 eV too high."}, "notes": ["It is in a supercell of 64 atoms that repeats every 11.6 Å.", "In the compound the chemical potential of Cd is at most its element's, and wherever it is lower, the vacancy costs less by as much.", "A hybrid might put the form with bonded anions lowest, since a functional without exact exchange favours holes that are spread out. HSE with 34.5% exact exchange and spin–orbit coupling puts the Te–Te pair of CdTe's Cd vacancy 0.52 eV under the tetrahedral form (Kavanagh et al., arXiv:2103.00984).", "This functional tends to spread holes that may really be localised, with a distortion and a deep level, and no starting structure was made to localise a single one.", "Only the neutral defect was calculated, though in a crystal with a gap a charged one may cost less.", "The remaining notes are on the crystal's structure and ground state.", "The gap in r²SCAN is typically 20 to 30% too narrow, by our tests."], "caution": "Some of these results are doubtful; see the notes after them.", "structure": {"cell": {"a": 5.783}, "sites": [["Cd", "1a", 0, 0, 0], ["Zn", "3c", 0, 0.5, 0.5], ["Se", "4e", 0.2615, 0.2615, 0.2615]], "relaxed_in": "r²SCAN", "starting_structure": "a calculated one from the Materials Project"}, "values": {"formation_energy_with_its_atom_put_in_its_element_eV": 3.59, "the_same_with_no_atom_moved_eV": 3.95, "element_as": "hcp Cd (space group P6_3/mmc)", "change_of_net_moment_muB": 0.0}, "ground_state": {"method": "r²SCAN", "program": "dft", "energy_above_hull_meV_per_atom": 14, "magnetic_order": "none"}, "notes_on_the_results": {"notes": ["The energy with no atom moved is rough, since it adds the gain by relaxing as found on the relaxation's coarser k-points.", "Relaxing moves the nearest atoms: 4 Se by 0.24 Å inwards.", "The crystal's gap in r²SCAN is 1.57 eV, and the vacancy leaves 2.0 holes in the valence band or near it. Electrons or holes crowd the band of so small a cell, and an estimate of that, 0.04 eV, has been taken off the energy.", "The final run's finer k-points raised the vacancy's energy by 0.09 eV, which is included. A learned potential (PET-OMat) gave DFT its first guess, and found no other low minimum by pushing the atoms around this vacancy. A further starting structure for DFT had a new bond between two of the vacancy's anions. That gave no clearly lower form. Also relaxed: the same site from a starting structure with bonded anions, 0.04 eV higher (its largest move is Se's 0.93 Å and its shortest new contact is Se–Se at 2.43 Å).", "The remaining notes are on the crystal's structure and ground state.", "Learned potentials relaxed some other structures of this formula and put them higher, and DFT didn't calculate them, so one may still be lower."]}, "run_times": {"this_property": ["The learned potential PET-OMat, relaxations of a supercell with a vacancy (63 atoms, 1 defect position): 18 s on 16 vCPUs (Intel Xeon).", "r²SCAN relaxation in a fixed cell, 3 runs (4 k-points): from 21 s (64 atoms, 4 steps) to 72 s (63 atoms, 6 steps) on 16 vCPUs, summing to 1.9 min.", "r²SCAN single point, 5 runs: from 7 s (8 atoms, 6×6×6 k-mesh) to 1.9 min (63 atoms, 4 k-points, spin-polarised) on 4 vCPUs, summing to 4.4 min.", "r²SCAN single point, 4 runs (63 atoms): from 42 s (4 k-points, spin-polarised) to 99 s (3×3×3 k-mesh) on 16 vCPUs (AMD EPYC), summing to 3.8 min.", "Together these used 1.9 vCPU-hours.", "Its runs, timed or not, include those on the perfect crystal, but not any shared ones behind its element's energy."]}}